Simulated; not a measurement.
{"title": "A matched pair for the selective deposition of Mo: Mo(PhEt)₂, with no inhibitor, on oxidised Co and on SiO₂", "precursor": "Mo(PhEt)₂ [bis(ethylbenzene)molybdenum]", "co-reactant": "H₂ [hydrogen]", "series": ["Selective deposition: Mo(PhEt)₂ [bis(ethylbenzene)molybdenum], with no inhibitor, on two surfaces. The first is each member in turn, and the second is amorphous SiO₂ with 4.1 OH per nm²", "Selective deposition: each precursor, with no inhibitor, on two surfaces. The first is wurtzite CoO(0001) with 5.7 bridging OH per nm² (a model of cobalt's native oxide), and the second is amorphous SiO₂ with 4.1 OH per nm²"], "method": "Plane-wave PAW DFT, on periodic slabs. Learned potentials quenched any glass and proposed the poses and paths, and r²SCAN+rVV10 refined the lowest, so it gives the structures, bond lengths and charges. The other functionals' energies are single points on those structures, with hybrids only where the slab has a gap. A lower pose or path may exist, and only a few sorts of first reaction were searched.", "known_errors": "Such calculations failed our test of whether they predict a measured selectivity. A kinetic rule, which we fixed beforehand, turned their energies into a call of growth on one surface, on the other, or with no selectivity. It was right for 22 of 50 published cases (44%), where always saying “no selectivity” is right for 25. Of the 25 selective cases it got 6 and had 3 backwards, and it called 9 of the other 25 selective. Where all the functionals agreed it was right for 19 of 38. On 24 further cases it got 11, as does that same guess. This tests the slabs, the energies and that rule together, and says nothing of any one energy's accuracy. The simpler comparisons of rates that are given here weren't tested themselves, and neither they nor the methods' agreement should be read as a forecast of whether or where a film grows. Each surface is one small, ideal patch, which is taken to stay as it is. A rate is that of the most reactive site that was found, however scarce, so a face with few such sites can seem as reactive as one with many. Steps, grain boundaries, dirt, later reactions, the precursor's decomposition in the gas and the growth of nuclei are left out, so a ratio of first steps' rates isn't a film's selectivity. This method's transition states missed our check against measurements: r²SCAN+rVV10 put 18 of 19, mostly of small molecules on silicon and metals, lower against the gas than experiments do, and was off by 0.38 eV on average (76% of their mean size, or 3.7 decades in a rate at 250 °C), and rev-vdW-DF2 by 0.30 eV (59%). A second check judged r²SCAN+rVV10's mean errors by pass marks that we fixed beforehand. Its measurements are mostly of small molecules, and its desorptions mostly of weakly bound ones, near 200 K. The 55 free-energy barriers to desorption from metals were 22% off, mostly too high, which passes, but is no better than guessing one value for all (rev-vdW-DF2 was 30% off, mostly too low, and misses). Without Au and Ag r²SCAN+rVV10's error is 32%, which would miss. The 31 on bare oxides and graphite were 18% off, which passes (rev-vdW-DF2 was 29% off, and misses). The 20 prefactors of desorption were 1.5 decades off, mostly too high, which only just passes, but is no better than guessing one value for all. The 16 free-energy barriers to a first reaction on metals were 26% off, mostly too low, which misses (rev-vdW-DF2 was 26% off, mostly too low, and misses). The 14 free-energy barriers to a layer's decomposition on metals were 51% off, mostly too high, which misses, and is no better than guessing one value for all (rev-vdW-DF2 was 50% off, and misses). The worst was four times too high, in a perfect layer that left its fragments no free site, and 3 more layers gave no value. The 10 chances that a precursor reacts at a collision were 4.2 decades off, too high in 8, which misses, and is no better than guessing one value for all (rev-vdW-DF2 was 4.0 decades off, too high in 8, and misses). About half of those references are our estimates from the dose that saturates a face, whereas the calculation is for its best site. The 12 chances that H₂ or CH₄ reacts at a collision with a metal were 1.6 decades off, too high in 12, which passes (rev-vdW-DF2 was 1.0 decades off, too high in 10, and passes). The 43 full layers' densities were 27% off, which misses. On metals the outcome was right for 42 of 43 molecules that react on heating, and 18 of 27 that leave whole, which misses. Another 5 of its slowest cases hadn't ended. No rate was checked for a precursor of Mo, Ru or Hf, on a native oxide, or for any precursor on a layer. On the cobalt oxide, rev-vdW-DF2 and optB88-vdW nearly close the slab's gap (to 0.1 and 0.2 eV, against 0.9 in r²SCAN+rVV10 and 2.6 in HSE06-D3(BJ)), so their values there deserve less trust. For two layers' loss by heat they put the products 0.4 to 1.1 eV (18 to 36%) below r²SCAN+rVV10's, where HSE06-D3(BJ) put them 0.3 eV above. The SiO₂ slab isn't in its lowest form. The values here count from the slab as it was prepared, unless they say otherwise.", "definitions": "Energies are electronic ones, in eV, with no zero-point term. A binding energy, a top and a reaction energy count from the surface and the molecule apart, and are negative where they lie lower. A reaction's top is its highest saddle, or what stands in for one, and its products may lie higher still. Its barrier is that top above the whole molecule's bound state, as it's given. No barrier was searched between that state and the gas or a path's start, so the desorption barrier is taken as the binding's size. A reaction's values are those of the site where its path was followed, and its product may lie lower at another. A table of the fastest reaction's rates takes each method's own fastest at each temperature. A star marks what is bound to the surface, and ·H a molecule or ligand that has taken up a hydrogen.", "rates": {"about": "Rates are by transition-state theory, from each named method's energies on r²SCAN+rVV10's structures, with a value for each temperature. The spread is the range of the methods' logarithms. rev-vdW-DF2 and optB88-vdW are close kin, so their agreement shows little. Gases are ideal, with their translation, rigid rotation, symmetry number and spin. Calculated vibrations are r²SCAN+rVV10's harmonic ones, of the whole molecule and of the surface's light atoms that it engages. A small imaginary one counts as real, and any under 50 cm⁻¹ is raised to that. Estimated vibrations come from a rule of ours, which turns a gas's rigid motions into soft vibrations and is fitted to calculated ones, so their prefactors are only typical ones. On 919 calculated states, most of them outside that fit, it misses the free energy's thermal part by 12% on average (about 13-fold in a rate at 280 °C), and by far more with bulky ligands, so it's shifted to match a like calculated state where there is one. Where H₂ meets a precursor's fragment, the estimate for a top or an added product is instead the median of the like calculated ones, which misses those by 7% on average. Every site is taken to cover 0.2 nm², to match the calculated one, to ignore its neighbours and to trap each molecule that strikes it while it's empty. Desorption follows from that by detailed balance. “At once” marks a constant over kT/h, about 10¹³ s⁻¹, where this theory fails and no spread is given. A reaction's rate is how fast an unreacted site is converted for good, if that were its only reaction. A product can fall back until its by-product leaves, or until a further step uses it up, which is assumed to take a second. Only the time that a site spends unreacted is counted, so a rate can exceed that step's. The rate includes the wait for a molecule, so it can't exceed the collisions, and methods that all reach that limit may still differ on the barrier. Tunnelling, other conformers and a weakly bound molecule's free gliding are left out, so the spread isn't the whole error. These are single steps on an ideal face, and not rates of growth.", "celsius": [150, 250, 350], "pressures_Pa": {"precursor": 10, "co-reactant": 100}}, "surfaces": {"oxidised Co": {"is": "wurtzite CoO(0001) with 5.7 bridging OH per nm² (a model of cobalt's native oxide)", "note": "A real native oxide is disordered, has the metal beneath it, and is closer to Co(OH)₂ and rock-salt CoO, whose Co has six bonds. Wurtzite stands in for those because a rock-salt slab had several orbital states within about 0.1 eV, between which repeated runs differed. No Hubbard U is applied to Co.", "slab's_band_edges_from_the_vacuum_eV": {"r²SCAN+rVV10": {"highest_filled": -4.19, "lowest_empty": -3.25}, "HSE06-D3(BJ)": {"highest_filled": -5.26, "lowest_empty": -2.65}}}, "SiO₂": {"is": "amorphous SiO₂ with 4.1 OH per nm²", "note": "This is one patch of 1.5 nm² of one glass, whose sites differ from each other and from other patches'. It has strained small rings, and hollows about 5 Å deep.", "slab's_band_edges_from_the_vacuum_eV": {"r²SCAN+rVV10": {"highest_filled": -8.15, "lowest_empty": -1.93}, "HSE06-D3(BJ)": {"highest_filled": -9.09, "lowest_empty": -1.75}}}}, "precursor_on_the_clean_surfaces": {"oxidised Co": {"cell": "1.40 nm², 120 atoms before the gas, 1×1 k-points and 540 eV", "whole_molecule": {"held_by": "no bond or hydrogen bond, going by distances", "shortest_distances_Å": {"its Mo to the face's H": 2.87}, "bader_charge_of_the_bound_molecule_e": 0.03, "binding_energy_eV": {"r²SCAN+rVV10": -1.12, "rev-vdW-DF2": -0.9, "optB88-vdW": -1.23, "HSE06-D3(BJ)": -1.09, "spread": "0.33 eV (29%)"}, "vibrations": "calculated", "desorption": {"log10_prefactor_per_second_at_250_C": 18.3, "log10_rate_constant_per_second": {"r²SCAN+rVV10": [6.3, 8.6, 10.1], "rev-vdW-DF2": [8.9, 10.7, 12.0], "optB88-vdW": [5.0, 7.5, 9.3], "HSE06-D3(BJ)": [6.7, 8.9, 10.4], "spread": [3.9, 3.2, 2.7]}}}, "fastest_reaction_by_r²SCAN+rVV10_at_250_C": {"equation": "Mo(PhEt)₂ → Mo(PhEt)* + PhEt", "doubts": ["Some of these results are doubtful; see the notes after them."], "sort": "loss of its PhEt to the gas", "lengths_at_its_top_Å": {"Mo–C, parting": 2.89, "Mo–O, forming": 2.7}, "barrier_eV": {"r²SCAN+rVV10": 0.98, "rev-vdW-DF2": 0.82, "optB88-vdW": 0.76, "HSE06-D3(BJ)": 1.21, "spread": "0.45 eV (46%)"}, "reaction_energy_with_the_by_product_in_the_gas_eV": {"r²SCAN+rVV10": -0.4, "rev-vdW-DF2": -0.93, "optB88-vdW": -1.13, "HSE06-D3(BJ)": 0.22, "spread": "1.35 eV (338%)"}, "vibrations": "calculated", "log10_prefactor_per_second_at_250_C": 13.2, "notes_on_the_results": {"doubts": ["Another proposed path, which might be lower, came to nothing in DFT."]}}, "log10_rate_of_the_fastest_reaction_per_site_per_second": {"r²SCAN+rVV10": [-0.2, -0.4, -0.5], "rev-vdW-DF2": [-0.9, -1.0, -1.0], "optB88-vdW": [3.6, 2.7, 2.1], "HSE06-D3(BJ)": [-3.3, -2.9, -2.6], "spread": [6.9, 5.6, 4.7]}, "other_reactions": [{"equation": "O–H* + Mo(PhEt)₂ → O–Mo(PhEt)(PhEt·H)*", "doubts": ["Some of these results are doubtful; see the notes after them."], "notes_on_the_results": {"doubts": ["At 250 °C its product mostly falls back.", "Its saddle is DFT's version of a proposed path's top, and wasn't joined to the reactants and the product, so a higher one may lie on the way.", "Its reaction energy is that of a lower form of the product, to which no way was calculated."]}}, {"equation": "Mo(PhEt)₂ → C₁₆H₁₉Mo* + H*, by C–H scission", "doubts": ["Some of these results are doubtful; see the notes after them."], "notes_on_the_results": {"doubts": ["At 250 °C its product mostly falls back.", "Another proposed path, which might be lower, came to nothing in DFT.", "The total spin changes on its way, and that crossing wasn't calculated.", "A path with a saddle 1.15 eV lower was passed over, for its poorer product or its other stages."]}}]}, "SiO₂": {"whole_molecule": {"held_by": "no bond or hydrogen bond, going by distances", "shortest_distances_Å": {"its Mo to the face's H": 2.83}, "bader_charge_of_the_bound_molecule_e": 0.12, "binding_energy_eV": {"r²SCAN+rVV10": -1.25, "rev-vdW-DF2": -1.07, "optB88-vdW": -1.46, "HSE06-D3(BJ)": -1.32, "ωB97M-V": -1.36, "spread": "0.39 eV (31%)"}, "vibrations": "calculated", "desorption": {"log10_prefactor_per_second_at_250_C": 18.4, "log10_rate_constant_per_second": {"r²SCAN+rVV10": [5.3, 7.8, 9.5], "rev-vdW-DF2": [7.4, 9.5, 10.9], "optB88-vdW": [2.8, 5.8, 7.8], "HSE06-D3(BJ)": [4.4, 7.1, 8.9], "ωB97M-V": [4.0, 6.8, 8.6], "spread": [4.6, 3.7, 3.1]}}}, "fastest_reaction_by_r²SCAN+rVV10_at_250_C": {"equation": "O–H* + Mo(PhEt)₂ → O–Mo(PhEt)(PhEt·H)*", "doubts": ["Its top is the highest structure on the lowest way through all that DFT's search calculated, and may be no true saddle.", "Some of these results are doubtful; see the notes after them."], "sort": "addition of the face's O–H to its PhEt ligand and its Mo", "lengths_at_its_top_Å": {"O–H, parting": 2.18, "H–C, forming": 1.13, "Mo–O, forming": 3.33}, "bader_charge_of_the_gas's_atoms_at_its_end_e": 0.81, "barrier_eV": {"r²SCAN+rVV10": 1.15, "rev-vdW-DF2": 1.02, "optB88-vdW": 0.96, "HSE06-D3(BJ)": 1.23, "spread": "0.27 eV (23%)"}, "vibrations": "calculated", "notes_on_the_results": {"doubts": ["An approximate top stands in for its transition state, so its rate is rough. By r²SCAN+rVV10 at 250 °C its product mostly falls back, so its rate rests on the assumed further step, and would be higher if that is quicker.", "Its reaction energy is that of a lower form of the product, to which no way was calculated."]}}, "log10_rate_of_the_fastest_reaction_per_site_per_second": {"r²SCAN+rVV10": [-3.3, -5.6, -7.2], "rev-vdW-DF2": [-4.7, -6.8, -8.2], "optB88-vdW": [-0.4, -2.2, -4.4], "HSE06-D3(BJ)": [-4.4, -6.4, -7.9], "spread": [4.3, 4.6, 3.8]}, "other_reactions": [{"equation": "Mo(PhEt)₂ → Mo(PhEt)* + PhEt", "doubts": ["Some of these results are doubtful; see the notes after them."], "r²SCAN+rVV10": {"reaction_energy_with_the_by_product_in_the_gas_eV": 1.58}, "notes_on_the_results": {"doubts": ["Its top is a constrained structure, and no saddle."]}}]}}, "co_reactant_on_the_clean_surface": {"oxidised Co": {"cell": "1.40 nm², 120 atoms before the gas, 1×1 k-points and 540 eV", "whole_molecule": {"held_by": "no bond or hydrogen bond, going by distances", "shortest_distances_Å": {"its H to the face's Co": 2.86}, "bader_charge_of_the_bound_molecule_e": -0.01, "binding_energy_eV": {"r²SCAN+rVV10": -0.11, "rev-vdW-DF2": -0.05, "optB88-vdW": -0.08, "HSE06-D3(BJ)": -0.12, "spread": "0.07 eV (64%)"}, "vibrations": "calculated", "desorption": {"log10_rate_constant_per_second": {"r²SCAN+rVV10": [12.8], "rev-vdW-DF2": ["at once", "at once", "at once"], "optB88-vdW": ["at once", "at once", 13.1], "HSE06-D3(BJ)": [12.8, 12.8]}}}, "fastest_reaction_by_r²SCAN+rVV10_at_250_C": {"equation": "OH* + H₂ → H* + H₂O (one of its paths)", "doubts": ["Some of these results are doubtful; see the notes after them."], "sort": "condensation of its H–H with the face's O–H group", "lengths_at_its_top_Å": {"H–H, parting": 0.81, "H–O, forming": 1.74, "Co–H, forming": 1.81}, "barrier_eV": {"r²SCAN+rVV10": 0.41, "rev-vdW-DF2": 0.33, "optB88-vdW": 0.36, "HSE06-D3(BJ)": 0.44, "spread": "0.11 eV (27%)"}, "top_eV": {"r²SCAN+rVV10": 0.3, "rev-vdW-DF2": 0.28, "optB88-vdW": 0.28, "HSE06-D3(BJ)": 0.32, "spread": "0.04 eV (13%)"}, "reaction_energy_with_the_by_product_in_the_gas_eV": {"r²SCAN+rVV10": 0.99, "rev-vdW-DF2": 0.51, "optB88-vdW": 0.64, "HSE06-D3(BJ)": 0.97, "spread": "0.48 eV (48%)"}, "desorption_barrier_of_the_by_product_eV": {"r²SCAN+rVV10": 1.15, "optB88-vdW": 0.81, "HSE06-D3(BJ)": 1.19}, "vibrations": "calculated and estimated", "notes_on_the_results": {"doubts": ["Its top has no imaginary vibration among the atoms that were moved, so it's very flat, or needs more of the face to move."]}}, "log10_rate_of_the_fastest_reaction_per_site_per_second": {"r²SCAN+rVV10": [-5.0, -2.7, -1.1], "rev-vdW-DF2": [-0.1, 0.9], "optB88-vdW": [-0.9, 0.5, 1.3], "HSE06-D3(BJ)": [-4.8, -2.5, -1.0]}, "other_reactions": [{"equation": "H₂ → H* + H*", "r²SCAN+rVV10": {"top_eV": 0.29, "reaction_energy_eV": -0.16}, "notes_on_the_results": {"doubts": ["At 250 °C its product mostly falls back."]}}, {"equation": "OH* + H₂ → H* + H₂O (one of its paths)", "doubts": ["Some of these results are doubtful; see the notes after them."], "r²SCAN+rVV10": {"top_eV": 0.2, "reaction_energy_with_the_by_product_in_the_gas_eV": 1.33, "the_same_with_the_product_settled_to_a_lower_form_which_the_rates_do_not_use_eV": 0.99}, "notes_on_the_results": {"doubts": ["Its rate has the by-product leave before the product takes its settled form. If the two go together, the reaction may last more readily than its rate says, by up to 3.2 decades in r²SCAN+rVV10 at 250 °C."]}}]}}, "comparison": {"about": "These are calculated steps on ideal slabs, and no forecast of whether or where a film grows, even where the methods agree. A rule that we built on such steps called 22 of 50 published cases of selective deposition rightly (44%), where always saying “no selectivity” gets 25. What follows comes from the same states as the rates above. The precursor's uptake is how often an empty site gains it for at least a second. Where the bound molecule stays that long, every collision is assumed to count, less any that a calculated saddle before that state turns back. Otherwise it's the collisions times the chance of its likeliest reaction that leaves its central atom there. It has a range where a product can fall back or carry that atom off, or where the whole molecule, if it ignored its neighbours, would fill most sites but leaves within a second, as the further step that uses that state up takes a second or no time. Where r²SCAN+rVV10 has a by-product leave within that second, its calculated exit is the further step, and gives no range.", "log10_of_the_precursor's_uptake_on_oxidised Co_over_that_on_SiO₂": {"r²SCAN+rVV10": ["1.6 to 3.1", "1.4 to 5.2", "1.3 to 6.7"], "rev-vdW-DF2": ["1.5 to 3.8", "1.3 to 5.8", "1.2 to 7.2"], "optB88-vdW": ["-0.6 to 2.6", "0.6 to 4.9", "0.6 to 6.5"], "HSE06-D3(BJ)": ["-1.5 to 0.9", "-1.1 to 3.5", "-0.8 to 5.2"], "spread": [3.1, 2.5, 2.1]}, "at_250_C": "By r²SCAN+rVV10, on oxidised Co the precursor is taken up by reacting (Mo(PhEt)₂ → Mo(PhEt)* + PhEt), at about 10^0 s⁻¹. On oxidised Co that reaction may have an easier way than the one that is given, so the rate may be too low. On SiO₂ the precursor is taken up by reacting (O–H* + Mo(PhEt)₂ → O–Mo(PhEt)(PhEt·H)*), at very roughly 10^-6 s⁻¹, or at very roughly 10^-2 s⁻¹ if that product, which can fall back, is used up at once. On SiO₂ the top is approximate, so the rate is rough. On SiO₂ that reaction may have an easier way than the one that is given, so the rate may be too low. Its calculated uptake is at least tenfold faster on oxidised Co by r²SCAN+rVV10 and rev-vdW-DF2, but left undecided between the two by optB88-vdW and HSE06-D3(BJ)."}, "run_times": {"about": "Measured hours of all the calculations that this pair draws on, most of which other records share. A card is a GPU.", "programs": ["dft", "dft", "PET-MAD-S 1.6.0", "PET-OMat-S 1.0.0", "dft-python", "simple-dftd3 1.7"], "r²SCAN+rVV10": {"core_hours": 4276.52, "card_hours": 2.46}, "rev-vdW-DF2": {"core_hours": 59.64}, "optB88-vdW": {"core_hours": 81.06}, "HSE06-D3(BJ)": {"core_hours": 391.34, "card_hours": 0.26}, "ωB97M-V": {"core_hours": 278.64, "card_hours": 0.13}, "searches, and other runs": {"core_hours": 527.54, "card_hours": 0.53}}}